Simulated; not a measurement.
{"formula": "Ca3Zn4Sn2", "space_group": "C2/m", "property": "Bader charges", "method": {"name": "r²SCAN, with Bader's analysis of the density", "program": "our DFT code", "known_error": "In our tests on over 100 crystals, our DFT code's and VASP's mean charges of an element differed by 0.01 e in the median, and by about 0.3 e at most, in perchlorates, where our DFT code's match a calculation with all the electrons."}, "notes": ["Sites are numbered by element in the order of the structure's list, and are given only where an element's atoms differ by 0.05 e or more.", "A Bader charge is not an oxidation state: in a salt it's usually smaller, and in an alloy it also counts how the atoms share the space.", "Our own script averages the atoms' charges, and gives any maximum of the density on a bond between two like atoms of a non-metal or metalloid to those atoms.", "Electrons between the atoms, as in an electride, count as an atom's unless the density has a maximum there.", "The values leave out spin–orbit coupling."], "structure": {"cell": {"a": 10.983, "b": 4.55, "c": 8.903, "beta": 110.42}, "sites": [["Ca", "2a", 0, 0, 0], ["Ca", "4i", 0.3336, 0, 0.33], ["Zn", "4i", 0.0605, 0, 0.4052], ["Zn", "4i", 0.2816, 0, 0.9611], ["Sn", "4i", 0.39, 0, 0.7261]], "relaxed_in": "r²SCAN", "starting_structure": "a calculated one from the Alexandria database"}, "values": {"mean_charges_e": {"Ca": 1.37, "Zn": -0.44, "Sn": -1.17}, "charges_of_unlike_sites_e": {"Zn1": -0.39, "Zn2": -0.49}, "mean_basin_volumes_Å3": {"Ca": 14.6, "Zn": 23.2, "Sn": 35.9}}, "ground_state": {"method": "r²SCAN", "program": "our DFT code", "energy_above_hull_meV_per_atom": 27, "magnetic_order": "none"}, "run_times": {"this_property": ["Our DFT code, r²SCAN single point with Bader charges (9 atoms, 480 k-points): 13 s on 16 vCPUs (AMD EPYC)."]}}